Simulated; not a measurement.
{"formula": "LaAg2Ga", "space_group": "Amm2", "property": "electric field gradients and quadrupole couplings", "method": {"name": "r²SCAN", "program": "dft", "known_error": "In our tests on 74 crystals, 83 quadrupole couplings of various elements lay typically 10% from the measured ones, and within 25% four times in five, though small ones can be far off."}, "notes": ["The gradients are for atoms at rest. Vzz is the tensor's principal value of largest size. A coupling is the size of eQVzz/h, for the isotope's tabulated quadrupole moment Q (Stone, IAEA, INDC(NDS)-0833, 2021). A site's number counts its element's sites in the structure's order."], "caution": "Some of these results are doubtful; see the notes after them.", "structure": {"cell": {"a": 7.011, "b": 4.648, "c": 10.767}, "sites": [["La", "2a", 0, 0, 0], ["La", "2b", 0.5, 0, 0.1897], ["Ag", "2a", 0, 0, 0.2886], ["Ag", "2b", 0.5, 0, 0.8872], ["Ag", "4c", 0.3034, 0, 0.482], ["Ga", "4c", 0.1882, 0, 0.7231]], "relaxed_in": "r²SCAN", "starting_structure": "a calculated one from the Alexandria database"}, "values": {"sites": {"La1": {"Vzz_1e21_V_per_m2": 4.78, "asymmetry": 0.24, "isotope": "139La", "quadrupole_coupling_size_MHz": 23.8, "highest_NQR_line_MHz": 5.07}, "La2": {"Vzz_1e21_V_per_m2": 5.31, "asymmetry": 0.92, "isotope": "139La", "quadrupole_coupling_size_MHz": 26.5, "highest_NQR_line_MHz": 5.16}, "Ag1": {"Vzz_1e21_V_per_m2": 11.4, "asymmetry": 0.33}, "Ag2": {"Vzz_1e21_V_per_m2": -3.0, "asymmetry": 0.6}, "Ag3": {"Vzz_1e21_V_per_m2": -5.97, "asymmetry": 0.56}, "Ga": {"Vzz_1e21_V_per_m2": -2.9, "asymmetry": 0.34, "Vzz_axis": "at 27° to its shortest bond (to Ga)", "isotope": "69Ga", "quadrupole_coupling_size_MHz": 12.0, "highest_NQR_line_MHz": 6.11}}}, "ground_state": {"method": "r²SCAN", "program": "dft", "energy_above_hull_meV_per_atom": 68, "magnetic_order": "none"}, "notes_on_the_results": {"notes": ["By Löwdin's projections, Ga's p orbital along the axis of Vzz holds 0.84 electrons, and the two across it 0.86 each on average. These counts move charge from anions to cations, so they compare only between sites with like neighbours, and to about 0.03 electron. In our tests an imbalance of under 0.2 electron followed the gradient poorly.", "At La1, La2, Ag1, Ag2 and Ag3, a coarser mesh of k-points may change the gradient by up to a quarter, or by 0.04 × 10²¹ V/m² where it is small.", "Where the asymmetry is near 1, Vzz's sign and axis say little."]}, "run_times": {"this_property": ["r²SCAN single point with electric field gradients, 2 runs (8 atoms): 34 s (1,120 k-points) and 38 s (2,240 k-points) on 16 vCPUs.", "r²SCAN single point (8 atoms, 576 k-points): 41 s on 4 vCPUs (AMD EPYC).", "Together these used 22 vCPU-minutes."]}}